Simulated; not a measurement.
{"formula": "HfZrO4", "space_group": "P2_1", "property": "a dopant's or impurity's charge states, levels and formation energy", "of": {"defect": "interstitial K"}, "series": ["Guests between the atoms in HfZrO4 (P2_1)", "K between the atoms in different crystals"], "results": {"r²SCAN": {"method": {"name": "r²SCAN supercell at one k-point, searched from several starting structures in PBEsol, corrected for its size, and set against HSE06's band edges, with the energies of the states that are stable or nearly so from a larger supercell of 192 atoms", "program": "VASP 6.6.1 for the supercells and the alignment of the band edges, and our DFT code for the host's permittivities, gap in HSE06 and competing phases, with our own scripts for the search, the relaxations and the size correction", "known_error": "As it's run here, against 10 measured levels of interstitials (all in Si or Ge), this method was 0.08 eV off on average, or 7% of the gap (18% at worst), where guessing mid-gap is 27% off. Any that it didn't find in the gap (2) count as at its edge. That passed our mark. The tests of the method as it's run here weren't blind: the calculation, and our rules for which values count, were refined after results on those cases had been seen, though nothing was fitted to them. Formation energies were checked only for 8 interstitial 3d metals in Si, and were 0.43 eV (16%) from measured ones on average, and mostly too low.", "formation_energies": "They are VASP's, all raised by 0.10 eV, which is our DFT code's difference from it on single points at a charge of +1, each with its own elements. That is because VASP's PAW files here are lighter."}, "values": {"host_band_gap_in_HSE06_eV": 5.71, "further_charges_may_be_stable": true, "transition_levels": [{"charges": "+1/0", "rests_on": "the carrier's orbital in the distorted cell without it, which avoids self-interaction", "above_valence_band_eV": 4.54, "below_conduction_band_eV": 1.17, "kind": "electron localised at the defect"}], "formation_energy_with_fermi_level_at_valence_band_top_eV": {"+1": 2.67, "0": 7.2}, "formation_energy_with_fermi_level_in_mid_gap_eV": 5.52, "growth_for_these_energies": {"favours_the_defect": "most", "chemical_potentials_from_elements_at_0_K_eV": {"K": -0.03}, "in_equilibrium_with": ["the phases into which the crystal would decompose, in its place", "solid ZrO (structure by analogy)", "solid K₄Hf₅O₁₂ from the Materials Project", "solid ZrO₂ from the Materials Project", "solid HfO₂ from the Materials Project"]}, "unpaired_electrons": {"+1": 0, "0": 1}, "capture_of_a_carrier": {"charge_before": 0, "captures": "hole", "zero_phonon_line_eV": 4.54, "relaxation_energy_eV": 1.12, "mean_phonon_energy_meV": 58, "huang_rhys_factor": 19.2, "classical_barrier_to_nonradiative_capture_eV": 2.62, "emission_peak_if_radiative_eV": 3.42, "emission_width_at_300_K_eV": 0.67}}, "bader_charges": {"method": "Bader's partition of r²SCAN's density in our DFT code, on VASP's structures and spins, in units of e. They are usually much smaller than formal charges.", "by_the_cell's_charge": {"+1": {"guest": 0.71, "nearest_neighbours": [{"element": "Hf", "count": 2, "mean_charge": 2.64, "in_the_perfect_crystal": 2.74}, {"element": "Zr", "count": 1, "mean_charge": 2.66, "in_the_perfect_crystal": 2.69}, {"element": "O", "count": 8, "mean_charge": -1.35, "in_the_perfect_crystal": -1.36}]}, "−1": {"guest": 0.7, "nearest_neighbours": [{"element": "Hf", "count": 2, "mean_charge": 2.35, "in_the_perfect_crystal": 2.74}, {"element": "Zr", "count": 1, "mean_charge": 2.64, "in_the_perfect_crystal": 2.69}, {"element": "O", "count": 8, "mean_charge": -1.36, "in_the_perfect_crystal": -1.36}]}, "−4": {"guest": 0.67, "nearest_neighbours": [{"element": "Zr", "count": 1, "mean_charge": 1.64, "in_the_perfect_crystal": 2.69}, {"element": "O", "count": 6, "mean_charge": -1.36, "in_the_perfect_crystal": -1.36}]}, "−5": {"guest": 0.67, "nearest_neighbours": [{"element": "Zr", "count": 1, "mean_charge": 1.45, "in_the_perfect_crystal": 2.69}, {"element": "O", "count": 6, "mean_charge": -1.36, "in_the_perfect_crystal": -1.36}]}}}, "second_code": {"method": "Our DFT code repeated the stable states in r²SCAN as single points on VASP's structures and spins, with its own PAW files and its own energies of the elements. It then searched each for a lower electronic state, with the spin free and the atoms held. The structures, the band edges, any change in a larger supercell and any hydrogen-like estimate are taken from the first calculation, so those aren't checked. For a localised carrier only the closed shell at its structure was repeated, since its energy is taken from that.", "levels_above_valence_band": {"(+1/0)": {"VASP_eV": 4.54, "dft_eV": 4.51, "difference_as_percent_of_the_gap": -0.5}}, "formation_energy_from_the_elements_in_mid_gap": {"VASP_eV": 5.39, "dft_eV": 5.49, "difference_as_percent": 1.9}, "search_by_charge": {"+1": "It found no state more than 0.05 eV lower.", "−1": "It found no state more than 0.05 eV lower.", "−4": "It found no state more than 0.05 eV lower.", "−5": "It found no state more than 0.05 eV lower."}}}, "HSE06": {"method": {"name": "HSE06 supercell at one k-point, with the atoms relaxed from where r²SCAN left them after a search in PBEsol, and corrected for its size, with r²SCAN's changes of energy in a larger supercell of 192 atoms", "program": "Our DFT code, after the semilocal runs in VASP 6.6.1, with our own scripts for the search, the relaxations and the size correction", "known_error": "As it's run here, against 9 measured levels of interstitials (all in Si or Ge), this method was 0.13 eV off on average, or 12% of the gap (28% at worst), where guessing mid-gap is 26% off. Any that it didn't find in the gap (2) count as at its edge. That missed our pass mark, since it lacked over a fifth of the levels. It gave no value for 1 more. The tests of the method as it's run here weren't blind: the calculation, and our rules for which values count, were refined after results on those cases had been seen, though nothing was fitted to them."}, "values": {"host_band_gap_eV": 5.74, "further_charges_may_be_stable": true, "transition_levels": [{"charges": "+1/0", "above_valence_band_eV": 4.7, "below_conduction_band_eV": 1.03}], "capture_of_a_carrier": {"charge_before": 0, "captures": "hole", "zero_phonon_line_eV": 4.7, "relaxation_energy_eV": 1.24, "mean_phonon_energy_meV": 59, "huang_rhys_factor": 21.1, "classical_barrier_to_nonradiative_capture_eV": 2.43, "emission_peak_if_radiative_eV": 3.47, "emission_width_at_300_K_eV": 0.7}}}, "DD-RSH-CAM": {"method": {"name": "DD-RSH-CAM supercell at one k-point, with the atoms relaxed from where r²SCAN left them after a search in PBEsol, and corrected for its size, with r²SCAN's changes of energy in a larger supercell of 192 atoms", "program": "Our DFT code, after the semilocal runs in VASP 6.6.1, with our own scripts for the search, the relaxations and the size correction", "known_error": "As it's run here, against 9 measured levels of interstitials (all in Si or Ge), this method was 0.23 eV off on average, or 20% of the gap (54% at worst), and mostly too high, where guessing mid-gap is 26% off. Any that it didn't find in the gap (2) count as at its edge. That missed our pass mark, since it lacked over a fifth of the levels. It gave no value for 1 more. The tests of the method as it's run here weren't blind: the calculation, and our rules for which values count, were refined after results on those cases had been seen, though nothing was fitted to them."}, "values": {"host_band_gap_eV": 6.72, "further_charges_may_be_stable": true, "transition_levels": [{"charges": "+1/0", "above_valence_band_eV": 5.42, "below_conduction_band_eV": 1.31}], "capture_of_a_carrier": {"charge_before": 0, "captures": "hole", "zero_phonon_line_eV": 5.42, "relaxation_energy_eV": 1.27, "mean_phonon_energy_meV": 60, "huang_rhys_factor": 21.3, "classical_barrier_to_nonradiative_capture_eV": 3.37, "emission_peak_if_radiative_eV": 4.14, "emission_width_at_300_K_eV": 0.72}}}}, "formation_energy_from_the_elements_in_mid_gap": {"about": "The guest comes from its element at 0 K, and any atom that it replaces returns to its own, so no compound limits their chemical potentials. The Fermi level is in the middle of HSE06's gap, and each method has its own lowest charge there. The elements have r²SCAN's structures and magnetic orders in each method, but for weak moments and moves worth under 0.05 eV, and any change that r²SCAN found in a larger supercell is added in each. Unless it's noted otherwise, the r²SCAN and rev-vdW-DF2 values are VASP's, shifted by our DFT code's difference from it on single points in r²SCAN. The HSE06 value comes from the same code and supercells as its levels, with no dispersion forces. The rev-vdW-DF2 value comes from single points in VASP on r²SCAN's structures and spins, at each charge within 0.5 eV of the lowest in r²SCAN. HSE06's and rev-vdW-DF2's formation energies haven't been checked against measurements.", "r²SCAN": {"program": "VASP, shifted towards our DFT code", "charge": 1, "energy_eV": 5.49}, "HSE06": {"program": "our DFT code", "charge": 1, "energy_eV": 5.84, "by_charge_with_fermi_level_at_valence_band_top_eV": {"+1": 2.97, "0": 7.67}}, "rev-vdW-DF2": {"program": "VASP, shifted towards our DFT code", "charge": 1, "energy_eV": 5.39}, "agreement": {"on_the_sign": "they agree", "spread_eV": 0.45, "spread_as_percent_of_the_mean_size": 8}}, "explaining_quantities": {"about": "These are for the first supercell, and the charges that came out stable, except those whose energy is only an estimate. Each functional relaxes from the last one's structure, and stops once it's predicted to gain under 8 meV more (16 in r²SCAN, after its first step), so distances may be a few hundredths of an Å off its own minimum, or still the last one's. One k-point can split bonds that should be equal, by as much as 6% for a soft centre in a narrow gap, and so a splitting of that size doesn't show a real distortion. A guest's move off its site may be false too. Orbitals are Kohn–Sham ones at the supercell's one k-point, which misses the band edges, and count from that functional's own valence-band top with no correction for the cell's charge, so they aren't transition levels. The nearest atoms needn't all be bonded.", "host_band_edges_on_r²SCAN's_structure_with_the_mean_potentials_aligned": {"r²SCAN": {"valence_band_top_eV": 0.0, "conduction_band_bottom_eV": 4.57}, "HSE06": {"valence_band_top_eV": -0.73, "conduction_band_bottom_eV": 4.98}}, "host_static_permittivity_in_r²SCAN_principal_values": [20.5, 24.6, 25.8], "r²SCAN": {"moments_and_shares": "within VASP's atomic spheres", "by_charge": {"+1": {"no_atom_moved_in_this_functional": true, "nearest_atoms_Å": {"O": [2.28, 2.31, 2.35, 2.37, 2.61, 2.69, 2.69, 2.76], "Hf": [2.5, 2.69], "Zr": [2.67]}, "largest_move_of_a_host_atom_Å": 1.14, "the_cell's_moment_μB": 0, "highest_filled_orbital": {"eV": 0.05, "percent_on_the_guest": 1}, "lowest_empty_orbital": {"eV": 4.41, "percent_on_the_guest": 5}}, "0": {"nearest_atoms_Å": {"O": [2.28, 2.35, 2.37, 2.39, 2.6, 2.67, 2.72, 2.75], "Hf": [2.52, 2.72], "Zr": [2.68]}, "largest_move_of_a_host_atom_Å": 1.18, "percent_of_the_trapped_carrier_on_the_guest": 2}, "-1": {"is_settled": false, "nearest_atoms_Å": {"O": [2.27, 2.36, 2.37, 2.39, 2.52, 2.63, 2.71, 2.75], "Hf": [2.51, 2.7], "Zr": [2.66]}, "largest_move_of_a_host_atom_Å": 1.2, "the_cell's_moment_μB": 0, "highest_filled_orbital": {"eV": 3.1, "percent_on_the_guest": 2}, "lowest_empty_orbital": {"eV": 4.43, "percent_on_the_guest": 5}}, "-4": {"is_settled": false, "nearest_atoms_Å": {"O": [2.23, 2.32, 2.32, 2.35, 2.43, 2.57, 2.76], "Zr": [2.66]}, "largest_move_of_a_host_atom_Å": 0.98, "the_cell's_moment_μB": 1, "moment_on_the_guest_μB": 0.01, "highest_filled_orbital": {"eV": 3.48, "percent_on_the_guest": 2}, "lowest_empty_orbital": {"eV": 4.37, "percent_on_the_guest": 1}}}}, "HSE06": {"moments_and_shares": "Hirshfeld's and Voronoi's, in our DFT code", "by_charge": {"+1": {"nearest_atoms_Å": {"O": [2.28, 2.31, 2.35, 2.37, 2.61, 2.68, 2.71, 2.74], "Hf": [2.51, 2.69], "Zr": [2.66]}, "largest_move_of_a_host_atom_Å": 1.12, "the_cell's_moment_μB": 0, "highest_filled_orbital": {"eV": 0.08, "percent_on_the_guest": 0}, "lowest_empty_orbital": {"eV": 5.6, "percent_on_the_guest": 4}}, "0": {"nearest_atoms_Å": {"O": [2.28, 2.34, 2.37, 2.38, 2.61, 2.68, 2.71, 2.76], "Hf": [2.53, 2.71], "Zr": [2.68]}, "largest_move_of_a_host_atom_Å": 1.17, "the_cell's_moment_μB": 1, "moment_on_the_guest_μB": 0.02, "highest_filled_orbital": {"eV": 3.71, "percent_on_the_guest": 2}, "lowest_empty_orbital": {"eV": 5.62, "percent_on_the_guest": 2}}, "-1": {"is_settled": false, "nearest_atoms_Å": {"O": [2.27, 2.36, 2.37, 2.39, 2.54, 2.63, 2.7, 2.75], "Hf": [2.51, 2.71], "Zr": [2.66]}, "largest_move_of_a_host_atom_Å": 1.18, "the_cell's_moment_μB": 0, "highest_filled_orbital": {"eV": 3.61, "percent_on_the_guest": 1}, "lowest_empty_orbital": {"eV": 5.6, "percent_on_the_guest": 3}}, "-4": {"is_settled": false, "nearest_atoms_Å": {"O": [2.23, 2.31, 2.32, 2.35, 2.42, 2.56, 2.77], "Zr": [2.69]}, "largest_move_of_a_host_atom_Å": 1.0, "the_cell's_moment_μB": 1, "moment_on_the_guest_μB": 0.01, "highest_filled_orbital": {"eV": 3.98, "percent_on_the_guest": 1}, "lowest_empty_orbital": {"eV": 5.5, "percent_on_the_guest": 1}}}}, "DD-RSH-CAM": {"moments_and_shares": "Hirshfeld's and Voronoi's, in our DFT code", "by_charge": {"+1": {"nearest_atoms_Å": {"O": [2.28, 2.3, 2.35, 2.38, 2.59, 2.66, 2.7, 2.75], "Hf": [2.51, 2.69], "Zr": [2.65]}, "largest_move_of_a_host_atom_Å": 1.13, "the_cell's_moment_μB": 0, "highest_filled_orbital": {"eV": 0.09, "percent_on_the_guest": 0}, "lowest_empty_orbital": {"eV": 6.6, "percent_on_the_guest": 5}}, "0": {"nearest_atoms_Å": {"O": [2.29, 2.34, 2.37, 2.38, 2.59, 2.68, 2.72, 2.74], "Hf": [2.53, 2.71], "Zr": [2.66]}, "largest_move_of_a_host_atom_Å": 1.18, "the_cell's_moment_μB": 1, "moment_on_the_guest_μB": 0.02, "highest_filled_orbital": {"eV": 4.1, "percent_on_the_guest": 2}, "lowest_empty_orbital": {"eV": 6.61, "percent_on_the_guest": 3}}, "-1": {"is_settled": false, "nearest_atoms_Å": {"O": [2.28, 2.36, 2.37, 2.4, 2.54, 2.6, 2.71, 2.73], "Hf": [2.51, 2.7], "Zr": [2.65]}, "largest_move_of_a_host_atom_Å": 1.19, "the_cell's_moment_μB": 0, "highest_filled_orbital": {"eV": 4.0, "percent_on_the_guest": 1}, "lowest_empty_orbital": {"eV": 6.6, "percent_on_the_guest": 4}}, "-4": {"is_settled": false, "nearest_atoms_Å": {"O": [2.24, 2.31, 2.32, 2.34, 2.41, 2.55, 2.78], "Zr": [2.7]}, "largest_move_of_a_host_atom_Å": 1.03, "the_cell's_moment_μB": 1, "moment_on_the_guest_μB": 0.01, "highest_filled_orbital": {"eV": 4.32, "percent_on_the_guest": 1}, "lowest_empty_orbital": {"eV": 6.45, "percent_on_the_guest": 1}}}}}, "structure": {"host": {"relaxed_in": "r²SCAN", "relaxed_by": "our DFT code", "cell": {"a": 5.051, "b": 5.078, "c": 5.266, "beta": 90.03}, "sites": [["Hf", "2a", 0.2324, 0, 0.032], ["Zr", "2a", 0.234, 0.501, 0.4687], ["O", "2a", 0.0368, 0.2497, 0.7328], ["O", "2a", 0.0386, 0.7501, 0.7708], ["O", "2a", 0.428, 0.1385, 0.3663], ["O", "2a", 0.4337, 0.6431, 0.1328]], "starting_structure": "an ordered model of a disordered alloy, made by putting other elements into a structure from the Materials Project or the Crystallography Open Database and relaxing it with the learned potential PET-OMat"}, "defect_in_r²SCAN": {"supercell_vectors_Å": [[-0.005, 0.0, 10.532], [10.099, 0.0, 5.265], [-0.002, 10.155, 5.266]], "the_16_nearest_atoms_from_the_guest_by_charge_Å": {"+1": [["O", 1.96, -0.21, 1.14], ["O", -0.59, 1.76, -1.37], ["O", -1.18, 1.61, 1.26], ["O", -1.25, -2.02, -0.07], ["Hf", 0.52, -2.19, -1.09], ["O", 1.94, -0.52, -1.67], ["Zr", 0.69, 0.99, 2.38], ["O", 1.55, 2.12, 0.59], ["Hf", -2.37, 1.16, -0.53], ["O", -0.42, -0.95, -2.48], ["O", -0.36, -0.92, 2.57], ["Hf", 3.02, 0.81, -0.42], ["Zr", 0.59, 0.88, -3.1], ["Zr", -2.07, -1.77, 1.88], ["O", 1.58, -2.89, 0.51], ["O", -3.27, -0.32, 0.76]], "0": [["O", 1.97, -0.1, 1.15], ["O", -0.59, 1.82, -1.36], ["O", -1.29, -1.98, -0.12], ["O", -1.19, 1.64, 1.26], ["Hf", 0.49, -2.16, -1.21], ["O", 1.91, -0.42, -1.71], ["O", -0.47, -0.82, -2.5], ["Zr", 0.66, 1.08, 2.37], ["Hf", -2.37, 1.22, -0.53], ["O", -0.36, -0.88, 2.55], ["O", 1.53, 2.21, 0.59], ["Hf", 3.0, 0.89, -0.42], ["O", 1.56, -2.81, 0.51], ["Zr", -2.08, -1.71, 1.85], ["Zr", 0.58, 0.97, -3.1], ["O", -3.28, -0.26, 0.75]], "-1, not settled": [["O", 1.98, -0.1, 1.11], ["O", -1.19, 1.62, 1.25], ["O", -0.56, 1.85, -1.37], ["O", -1.28, -2.01, -0.17], ["Hf", 0.45, -2.1, -1.31], ["O", -0.55, -0.6, -2.39], ["O", 1.92, -0.41, -1.75], ["Zr", 0.65, 1.08, 2.35], ["Hf", -2.35, 1.2, -0.59], ["O", -0.35, -0.91, 2.53], ["O", 1.53, 2.22, 0.55], ["Hf", 3.01, 0.89, -0.45], ["O", 1.57, -2.8, 0.49], ["Zr", -2.08, -1.73, 1.81], ["Zr", 0.58, 1.0, -3.1], ["O", -3.26, -0.29, 0.74]], "-4, not settled": [["O", -1.51, -0.42, 1.59], ["O", 1.32, 1.59, -1.05], ["O", -1.54, -0.47, -1.68], ["O", 1.98, -1.17, 0.49], ["O", -0.74, 2.01, 1.13], ["O", 1.06, -1.11, -2.06], ["Zr", 0.62, -2.56, -0.37], ["O", 1.78, 1.23, 1.71], ["Hf", -0.01, 0.67, 2.72], ["Hf", 0.05, 0.65, -2.77], ["Zr", -2.89, 0.1, -0.09], ["O", -1.06, 2.03, -1.77], ["Zr", 2.91, 0.65, -0.07], ["Zr", 0.07, 3.21, -0.41], ["O", 1.01, -1.21, 3.05], ["O", -0.9, -3.17, 1.13]], "-5, not settled": [["O", -1.54, -0.36, 1.56], ["O", 1.28, 1.61, -1.08], ["O", -1.55, -0.41, -1.71], ["O", 2.01, -1.14, 0.42], ["O", -0.75, 2.05, 1.09], ["O", 1.07, -0.98, -2.07], ["Zr", 0.61, -2.52, -0.48], ["O", 1.78, 1.27, 1.67], ["Hf", -0.02, 0.72, 2.68], ["Hf", 0.05, 0.7, -2.79], ["Zr", -2.91, 0.16, -0.13], ["O", -1.08, 2.08, -1.8], ["Zr", 2.89, 0.68, -0.13], ["Zr", 0.06, 3.26, -0.46], ["O", 0.99, -1.17, 2.98], ["O", -0.92, -3.13, 1.07]]}}}, "notes": {"on all the methods": ["Charges from +1 to −5 were calculated, in a supercell of 96 atoms whose images lie 10.5 Å apart. There, at one mean-value k-point, away from Γ, VASP relaxed 244 defect structures with PBEsol, and then, with r²SCAN, the best at each charge that the defect held. A relaxation stops, often at its first step in the second functional, once it is predicted to gain under 4 meV more in the first or 8 meV in the second (16 after its first step), and that gain is counted. One that runs out of steps may have up to 50 meV left. The size correction (after Kumagai and Oba) uses a static permittivity of 20 to 26 by axis. Of the structures in PBEsol, 156 began from random places, at charges of +1, 0, −1, −2, −3, −4 and −5, and twelve of these came to no usable end. An earlier best structure at each such charge was also relaxed further in PBEsol, towards a tolerance of 0.2 meV. Where PBEsol left other forms near the best there, the lowest few were relaxed in r²SCAN too. Last, nine in PBEsol began from the best structure of a nearby charge. That stage, with its finds carried to nearby charges, lowered the first supercell's own state by 0.46 eV at −2 and 0.95 eV at −3. Since the first supercell's size can decide between close structures, one more of them, at a charge of −5, was relaxed in r²SCAN in a larger one too. No clearly lower state came of that.", "Only its likeliest places and some random ones were calculated, so a lower one may have been missed.", "A guest that takes a host atom's site, and leaves that atom between the others, can count as this defect too, but the search often misses such forms. The values aren't compared with those of the two as separate defects, which may cost less.", "Only the nearest neighbours are listed, so longer bonds may be left out.", "Every value leaves out spin–orbit coupling, which in r²SCAN narrows the host's gap by 0.03 eV (1%).", "The host was relaxed with its symmetry kept. On a coarser k-mesh that both codes took, VASP's gap with the supercell's PAW files differs from our DFT code's in HSE06 by −0.027 eV (−0.5%), and in DD-RSH-CAM by −0.045 eV (−0.7%). The conduction-band bottom is set by our DFT code's gap, so depths below it from VASP's cells would change by as much against VASP's own.", "DD-RSH-CAM's share of exact exchange comes from the electronic permittivity in r²SCAN, and wasn't made self-consistent. Fitted to the screening in the random-phase approximation on r²SCAN's bands, its inverse range is 1.51 Å⁻¹.", "The search can still miss a lower structure. In 91 settled defects of a random sample, twelve further random starting structures at each charge that they held lowered the least energy at some Fermi level by over 0.1 eV in 11, in r²SCAN's first supercell. The median of those falls was 0.4 eV (17% of the gap), and the largest 1.9 eV. Counting unstable charges too, 27 of 424 states fell by over 0.1 eV. This record's search had one more round than was tested there, and how often that still misses a structure wasn't measured.", "At a charge of −2, the search's last stage replaced its earlier state, for a gain of under 0.5 eV. That earlier state could still be the lower in a larger supercell or a hybrid.", "To scale any error here, 0.1 eV is 1.8% of this crystal's gap in HSE06. The tests and other runs of ours that the methods' notes cite mostly used earlier builds of the programs."], "on r²SCAN": ["Aligned by the mean electrostatic potential, HSE06's valence-band top lies 0.73 eV below r²SCAN's, and its conduction-band bottom 0.41 eV above r²SCAN's, whose gap is 4.57 eV with the supercell's settings. Unless it is said below, a deep level stays put while those edges move, so its depth changes by that edge's shift.", "With r²SCAN, VASP also relaxed the states that are stable or nearly so in a larger supercell, of 192 atoms whose images lie 14.3 Å apart, and corrected them likewise. That changed their energies by +0.02 eV at +1, −0.01 eV at 0, −0.01 eV at 0 with the electron trapped, −0.04 eV at −1, +0.33 eV at −2, +0.25 eV at −3, +0.14 eV at −4 and 0.00 eV at −5. The results include those changes, while the structures and the relaxation that follows a capture are the first cell's. Any other charge takes the change of the nearest one that was repeated without a trapped carrier. Counting from the valence-band top, the first cell alone gave (+1/0) at 4.57 eV; (0/−1) unsettled at 4.82 eV; (−1/−3) at 4.98 eV; (−3/−4) at 5.20 eV; (−4/−5) at 5.36 eV. Not all of that is settled. A still larger cell might move (−4/−5) by up to as much again, either way.", "At the level (+1/0) the electron is localised on and around one Hf (one with 6 O neighbours). Its energy is taken from the orbital that it fills, in the distorted cell with that orbital empty, since r²SCAN would spread it out, and moves with the conduction-band bottom from r²SCAN to HSE06.", "At a charge of 0 the defect has the localised electron. 36% of its orbital is on one Hf, with 35% on one Zr nearby. The Hf's 6 bonds to O, of 1.99 to 2.27 Å, lengthen by between 0.00 and 0.10 Å.", "These energies put the crystal 19 meV per atom above its competing phases of other formulas, which is within the functional's error, so it is taken as level with them, which narrows the chemical potentials' range or fixes them. From its element at 0 K, whatever else that would form, it costs 0.03 eV less.", "At a charge of 0 the defect can capture a hole from the valence-band top, which frees 4.54 eV. The atoms then move, by 3.1 amu^½ Å in mass-weighted distance, and give 1.12 eV to phonons, so the emission peaks at 3.42 eV. Of that relaxation, 0.28 eV is the correction for the cell's size, mostly for the ions' polarisation beyond it. The motion and its forces are only those within the cell. By the forces that set off that motion, the phonons' mean energy is 58 meV, and so the Huang–Rhys factor is 19. That makes the band 0.60 eV wide at half its height in the cold, and 0.67 eV at 300 K. The two states' parabolas cross 2.6 eV up, which is the classical barrier to capture without light. Any error in HSE06's gap passes into these energies. Stiff modes rule the phonons' mean energy, so the Huang–Rhys factor is a lower bound. The hole is taken from its band's edge, though by this method it first traps itself in this crystal, by 0.58 eV, which would lower the zero-phonon line by as much. In our tests of an earlier version of this method in GaN, emission peaks were 0.15 to 0.9 eV too low, or 4 to 26% of its gap.", "At a charge of −5 the correction for the cell's size is 0.5 eV. It takes the charge as a point, and hasn't been tested here at so high a charge, so what rests on that state is less sure than usual. At a charge of −1 or −4 or −5 the defect has more electrons than its kind usually holds. The extra electrons may be trapped on the host's atoms beside it, and no run shows whether they would be lower if trapped far away.", "A charge more negative than 0 would be unusual for this defect, and isn't counted. By this method an electron also traps itself in the perfect crystal, by 0.38 eV, so no more than the rest of its depth binds it to the defect. Whether a charge more negative than 0 is stable isn't known, since that turns on an energy that this method can't give.", "These numbers aren't settled, and are only for information. With the Fermi level at the valence-band top, the formation energy came out at 11.99 eV at a charge of −1, 17.41 eV at −2, 22.23 eV at −3, 27.32 eV at −4 and 32.55 eV at −5. Counted from the valence-band top, the runs put the level (0/−1) at 4.79 eV, the level (−1/−4) at 5.11 eV and the level (−4/−5) at 5.22 eV.", "O₂ is taken as no richer than at 1000 K and 1 bar, and all else is at 0 K.", "HSE06 often makes so wide a gap too narrow, by a few tenths of an eV or, in the widest, by over 2 eV, so levels may lie further from one edge or both than is given, and one just inside the true gap may be missed. The edges' error also passes into the formation energies of charged states, and of those with a shallow or localised carrier.", "The chemical potentials rest on energies at 0 K in r²SCAN, by our DFT code, of the elements, the host and any competing phases, each relaxed within its symmetry and searched for lower magnetic states in small cells. Those phases were picked from lists of known and predicted crystals by earlier calculations and learned potentials' estimates, so one may have been missed. Unmeasured cells that seem to be only the host with a little of the guest weren't counted.", "Between the charges +1 and −1 this K's Bader charge changes by only 0.01 e, so the carriers that make that difference probably lie mostly on the host's atoms.", "Between the charges −1 and −4 this K's Bader charge changes by only 0.03 e, so the carriers that make that difference probably lie mostly on the host's atoms.", "Between the charges −4 and −5 this K's Bader charge changes by only 0.01 e, so the carriers that make that difference probably lie mostly on the host's atoms."], "on HSE06": ["Our DFT code then relaxed the perfect cell and nine of the defect's structures in HSE06, on the same lattice. The perfect cell's atoms moved by up to 0.02 Å, which gained 0.13 eV, and the defect's structures were given the same moves beforehand. The valence-band top and the gap of 5.74 eV are HSE06's by our DFT code for the crystal's own cell, whose atoms were relaxed likewise, but on a k-mesh and with its symmetry kept. That widened the gap by 0.03 eV.", "The study in r²SCAN has these doubts. A charge more negative than 0 would be unusual for this defect, and isn't counted. By this method an electron also traps itself in the perfect crystal, by 0.38 eV, so no more than the rest of its depth binds it to the defect. Whether a charge more negative than 0 is stable isn't known, since that turns on an energy that this method can't give. The hybrid started only from its structures, so a level beside a charge of −1 isn't settled here either.", "At each structure's end our DFT code searched for a lower electronic state, with the net spin free. The atoms were held in that search, so it can miss a state that is lower only once they have moved. For the states that count it found none more than 0.03 eV lower.", "With r²SCAN, VASP also relaxed the states that are stable or nearly so in a larger supercell, of 192 atoms whose images lie 14.3 Å apart, and corrected them likewise. That changed their energies by +0.02 eV at +1, −0.01 eV at 0, −0.04 eV at −1, +0.33 eV at −2, +0.25 eV at −3, +0.14 eV at −4 and 0.00 eV at −5. HSE06 wasn't run in that cell, and its energies at those charges are given the same changes. A still larger cell might move a level by up to as much again, either way. Any other charge takes the change of the nearest one that was repeated without a trapped carrier. Where its own electron is spread and not trapped, that state takes the change of the one without it.", "As the Fermi level rises through the gap, the defect's charge seems to go from +1 to 0, then −1, then −4, then −5. (+1/0) lies 4.70 eV above the valence-band top and 1.03 eV below the conduction-band bottom. (0/−1) isn't settled, and came out 4.78 eV above the valence-band top and 0.96 eV below the conduction-band bottom. (−1/−4) isn't settled, and came out 5.19 eV above the valence-band top and 0.55 eV below the conduction-band bottom. It takes more than one electron at once (negative U), and there the charge −2 lies 0.24 eV higher and −3 lies 0.04 eV higher. (−4/−5) isn't settled, and came out 5.31 eV above the valence-band top and 0.43 eV below the conduction-band bottom.", "Counting from the valence-band top, the study from r²SCAN's energies, in HSE06's gap of 5.71 eV on r²SCAN's structure, has (+1/0) at 4.54 eV; (0/−1) unsettled at 4.79 eV; (−1/−4) at 5.11 eV; (−4/−5) at 5.22 eV. That study's energy at a charge of 0 isn't plain r²SCAN's, whose self-interaction tends to spread a carrier. The trapped electron's energy is taken from its orbital, as calculated in the same structure without that carrier. Not all of that study's levels are settled.", "The defect's own relaxation in HSE06 gained 0.02 eV at +1, 0.02 eV at 0, 0.03 eV at −1, 0.03 eV at −2, 0.04 eV at −3, 0.04 eV at −4 and 0.05 eV at −5. With self-interaction taken out, the study in r²SCAN traps an electron 1.17 eV from the conduction-band bottom, at a charge of 0. Methods can differ by half an eV or more on such a carrier, even on one structure.", "At a charge of 0 the defect can capture a hole from the valence-band top, which frees 4.70 eV. The atoms then move, by 3.2 amu^½ Å in mass-weighted distance, and give 1.24 eV to phonons, so the emission peaks at 3.47 eV. Of that relaxation, 0.24 eV is the correction for the cell's size, mostly for the ions' polarisation beyond it. The motion and its forces are only those within the cell. By the forces that set off that motion, the phonons' mean energy is 59 meV, and so the Huang–Rhys factor is 21. That makes the band 0.63 eV wide at half its height in the cold, and 0.70 eV at 300 K. The two states' parabolas cross 2.4 eV up, which is the classical barrier to capture without light. Any error in HSE06's gap passes into these energies. Stiff modes rule the phonons' mean energy, so the Huang–Rhys factor is a lower bound. This hybrid's light, as it's calculated here, wasn't checked against measurement.", "At a charge of −5 the correction for the cell's size is 1.2 eV. It takes the charge as a point, and hasn't been tested here at so high a charge, so what rests on that state is less sure than usual. At a charge of −1 or −4 or −5 the defect has more electrons than its kind usually holds. The extra electrons may be trapped on the host's atoms beside it, and no run shows whether they would be lower if trapped far away.", "HSE06 often makes so wide a gap too narrow, by a few tenths of an eV or, in the widest, by over 2 eV, so levels may lie further from one edge or both than is given, and one just inside the true gap may be missed."], "on DD-RSH-CAM": ["Our DFT code then relaxed the perfect cell and nine of the defect's structures in DD-RSH-CAM, on the same lattice. The perfect cell's atoms moved by up to 0.06 Å, which gained 0.25 eV, and the defect's structures were given the same moves beforehand. The valence-band top and the gap of 6.72 eV are DD-RSH-CAM's by our DFT code for the crystal's own cell, whose atoms were relaxed likewise, but on a k-mesh and with its symmetry kept. That widened the gap by 0.06 eV. DD-RSH-CAM's share of exact exchange falls from 100% at short range to 20% at long range, which is the inverse of the crystal's electronic permittivity, and is half way between at 0.3 Å. Where a band edge is made of d levels whose shell isn't full, DD-RSH-CAM's gap can be far too wide: by 1 to 3 eV in the monoxides from MnO to NiO (Liu et al., 2020, J. Phys.: Condens. Matter 32, 015502). In our tests it is 0.7 eV too wide in TiO₂, whose shell is empty, and in LiCoO₂, whose cobalt has no moment, it is 6.5 eV where HSE06 gives 4.2.", "The study in r²SCAN has these doubts. A charge more negative than 0 would be unusual for this defect, and isn't counted. By this method an electron also traps itself in the perfect crystal, by 0.38 eV, so no more than the rest of its depth binds it to the defect. Whether a charge more negative than 0 is stable isn't known, since that turns on an energy that this method can't give. The hybrid started only from its structures, so a level beside a charge of −1 isn't settled here either.", "At each structure's end our DFT code searched for a lower electronic state, with the net spin free. The atoms were held in that search, so it can miss a state that is lower only once they have moved. For the states that count it found none more than 0.03 eV lower.", "With r²SCAN, VASP also relaxed the states that are stable or nearly so in a larger supercell, of 192 atoms whose images lie 14.3 Å apart, and corrected them likewise. That changed their energies by +0.02 eV at +1, −0.01 eV at 0, −0.04 eV at −1, +0.33 eV at −2, +0.25 eV at −3, +0.14 eV at −4 and 0.00 eV at −5. DD-RSH-CAM wasn't run in that cell, and its energies at those charges are given the same changes. A still larger cell might move a level by up to as much again, either way. Any other charge takes the change of the nearest one that was repeated without a trapped carrier. Where its own electron is spread and not trapped, that state takes the change of the one without it.", "As the Fermi level rises through the gap, the defect's charge seems to go from +1 to 0, then −1, then −4, then −5. (+1/0) lies 5.42 eV above the valence-band top and 1.31 eV below the conduction-band bottom. (0/−1) isn't settled, and came out 5.45 eV above the valence-band top and 1.27 eV below the conduction-band bottom. (−1/−4) isn't settled, and came out 5.82 eV above the valence-band top and 0.90 eV below the conduction-band bottom. It takes more than one electron at once (negative U), and there the charge −2 lies 0.17 eV higher and −3 lies 0.05 eV higher. (−4/−5) isn't settled, and came out 6.00 eV above the valence-band top and 0.72 eV below the conduction-band bottom.", "Counting from the valence-band top, the study from r²SCAN's energies, in HSE06's gap of 5.7 eV, has (+1/0) at 4.54 eV; (0/−1) unsettled at 4.79 eV; (−1/−4) at 5.11 eV; (−4/−5) at 5.22 eV. That puts (+1/0) 1.17 eV, (−1/−4) 0.59 eV and (−4/−5) 0.48 eV below HSE06's conduction-band bottom. That study's energy at a charge of 0 isn't plain r²SCAN's, whose self-interaction tends to spread a carrier. The trapped electron's energy is taken from its orbital, as calculated in the same structure without that carrier. Not all of that study's levels are settled.", "At a charge of −4, with one unpaired electron and 46% of the atoms' spin on one Zr, it has 6 O at 2.24 to 2.55 Å and 1 Zr at 2.70 Å, and one O atom has moved 1.0 Å away from it.", "The defect's own relaxation in DD-RSH-CAM gained 0.07 eV at +1, 0.08 eV at 0, 0.11 eV at −1, 0.13 eV at −2, 0.14 eV at −3, 0.14 eV at −4 and 0.15 eV at −5. With self-interaction taken out, the study in r²SCAN traps an electron 1.17 eV from the conduction-band bottom, at a charge of 0. Methods can differ by half an eV or more on such a carrier, even on one structure.", "At a charge of 0 the defect can capture a hole from the valence-band top, which frees 5.42 eV. The atoms then move, by 3.2 amu^½ Å in mass-weighted distance, and give 1.27 eV to phonons, so the emission peaks at 4.14 eV. Of that relaxation, 0.24 eV is the correction for the cell's size, mostly for the ions' polarisation beyond it. The motion and its forces are only those within the cell. By the forces that set off that motion, the phonons' mean energy is 60 meV, and so the Huang–Rhys factor is 21. That makes the band 0.65 eV wide at half its height in the cold, and 0.72 eV at 300 K. The two states' parabolas cross 3.4 eV up, which is the classical barrier to capture without light. Any error in DD-RSH-CAM's gap passes into these energies. Stiff modes rule the phonons' mean energy, so the Huang–Rhys factor is a lower bound. This hybrid's light, as it's calculated here, wasn't checked against measurement.", "At a charge of −5 the correction for the cell's size is 1.2 eV. It takes the charge as a point, and hasn't been tested here at so high a charge, so what rests on that state is less sure than usual. At a charge of −1 or −4 or −5 the defect has more electrons than its kind usually holds. The extra electrons may be trapped on the host's atoms beside it, and no run shows whether they would be lower if trapped far away."]}, "run_times": ["HSE06 single point, with a search for lower states, in our DFT code, 2 runs (96 to 97 atoms): 325 to 774 s each on 8 vCPUs (AMD EPYC, Intel Xeon).", "HSE06 relaxation, with a search for lower states, in our DFT code, 10 runs (96 to 97 atoms): 505 to 11,081 s each on 8 vCPUs (AMD EPYC, Intel Xeon).", "HSE06 band edges of the host in our DFT code (12 atoms): 17 s on 16 vCPUs (AMD EPYC).", "HSE06 relaxation of the host's own cell in our DFT code (12 atoms): 60 s on 8 vCPUs (Intel Xeon).", "HSE06 band edges of the host in our DFT code (12 atoms): 54 s on 8 vCPUs (Intel Xeon).", "DD-RSH-CAM single point, with a search for lower states, in our DFT code, 2 runs (96 to 97 atoms): 432 to 1,252 s each on 8 vCPUs (AMD EPYC).", "DD-RSH-CAM relaxation, with a search for lower states, in our DFT code, 10 runs (96 to 97 atoms): 1,147 to 17,719 s each on 8 vCPUs (AMD EPYC, Intel Xeon).", "DD-RSH-CAM band edges of the host in our DFT code (12 atoms): 31 s on 16 vCPUs (AMD EPYC).", "DD-RSH-CAM relaxation of the host's own cell in our DFT code (12 atoms): 119 s on 8 vCPUs (AMD EPYC).", "DD-RSH-CAM band edges of the host in our DFT code (12 atoms): 67 s on 8 vCPUs (AMD EPYC).", "HSE06 single point of a reference in our DFT code (1 atoms): 16 s on 8 vCPUs (AMD EPYC).", "r²SCAN single point, with a search for lower states, in our DFT code, 6 runs (96 to 97 atoms): 56 to 486 s each on 8 vCPUs (AMD EPYC, Intel Xeon).", "r²SCAN single point of a reference in our DFT code (1 atoms): 4 s on 8 vCPUs (AMD EPYC).", "G₀W₀ of the host in our DFT code (12 atoms): 27 s on 16 vCPUs (AMD EPYC).", "G₀W₀ of a doped supercell in our DFT code (97 atoms): 144 s on 16 vCPUs (AMD EPYC)."]}